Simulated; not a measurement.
{"formula": "KFeCl3", "space_group": "Pnma", "property": "lattice thermal conductivity", "of": {"temperature_K": 600}, "method": {"name": "the phonons' Boltzmann equation with three-phonon, four-phonon and isotope scattering but none by spins, and wave-like tunnelling between branches, on forces from r²SCAN+U", "program": "The DFT code, phono3py 4.13 and FourPhonon 1.3, with our own scripts for the force constants", "known_error": "In our tests near 300 K, some in PBEsol, crystals that were too anharmonic for this method or had imaginary modes came out at 0.3 to 4 times the measured value."}, "notes": ["The forces are those of the antiferromagnetic state that was calculated, at 0 K. Heat that the spins carry is left out, and so is their scattering of phonons. That scattering would lower the lattice's part, above all where the spins are disordered. In our test at 300 K, MnF₂, MnO and MnTe, and NiO and Fe₂O₃ with a U, came out at 0.7 to 1.4 times their measured conductivities, but Cr₂O₃ at 3.4 times.", "An element's sites are numbered in the order in which the structure lists them.", "Wavevectors q are in the reciprocal axes of the conventional cell.", "The remaining notes are on the crystal's structure and ground state.", "In our tests on five chlorides and bromides, the gap in r²SCAN with a U was up to 1.5 eV too narrow.", "r²SCAN+U can choose the wrong magnetic order, or give one to a crystal that really has none."], "caution": "Some of these results are doubtful; see the notes after them.", "values": {"conductivity_W_per_m_K": null}, "structure": {"cell": {"a": 8.776, "b": 3.859, "c": 14.117}, "sites": [["K", "4c", 0.06, 0.25, 0.1732], ["Fe", "4c", 0.3363, 0.25, 0.9483], ["Cl", "4c", 0.2262, 0.25, 0.7954], ["Cl", "4c", 0.3237, 0.25, 0.5071], ["Cl", "4c", 0.478, 0.25, 0.099]], "relaxed_in": "r²SCAN+U (U = 2.5 eV on Fe)", "starting_structure": "a measured one from the Crystallography Open Database"}, "ground_state": {"method": "r²SCAN+U", "program": "dft", "energy_above_hull_meV_per_atom": 0, "magnetic_order": "antiferromagnetic", "kind_of_order_is_decided_in_this_method": false}, "notes_on_the_results": {"notes": ["The conductivity isn't settled, since in displacements as large as thermal motion's at 600 K the cubic forces are 35.3% of the harmonic ones, and we trust force constants of the lattice at rest only up to 30%. The fitted force constants give no imaginary phonon.", "Its phonons' widths are on average 11.4% of their frequencies, where we trust this perturbation theory only up to 8%. Without four-phonon scattering, whose calculated rates are unsure once they are so high, the mean width would be 7.1%. The solution itself came to 0.68 W/(m K), as a mean over directions. That and the figures below may be far off, and count as no values. In our tests, crystals that were too anharmonic mostly came out at 0.4 to 0.9 times their measured conductivities, but CuI at 4 times. The force constants were fitted to the forces in 70 randomly displaced supercells, with Born charges found by perturbation theory with PBEsol+U, on the crystal as relaxed in that, with a U of 3.5 eV on Fe.", "By direction, the solution came to 0.56 W/(m K) along a, 0.98 along b and 0.49 along c.", "The heat capacity is 1.71 MJ/(m³ K). In displacements as large as classical thermal motion's, the cubic forces are 35% of the harmonic ones. The strongest bonds set that figure, which says little of a loosely held atom. Over all the modes, most of which carry little heat, the phonons' widths are on average 11.4% of their frequencies, and would be 7.1% without four-phonon scattering. Four-phonon collisions make 19% of the scattering of those that carry the heat.", "Half of the heat is carried by phonons below 43 cm⁻¹, and nine tenths below 117, in a spectrum that reaches 309 and whose widest gap runs from 248 to 269. Half is carried by free paths of over 3.4 nm, in modes that hold 1.3% of the heat capacity. Half is carried by phonons that are faster than 2.0 km/s, and half by those that live longer than 1.6 ps. These medians follow whichever modes still carry the heat, so more scattering can raise them.", "By frequency, in steps of 20 cm⁻¹ from zero, the shares of the heat are 16, 31, 20, 13, 7, 4, 3, 1 and 2%, with 4% above 180. By branch, counted from the lowest at each wavevector, the first 6 carry 23, 18, 17, 8, 6 and 3%, and the other 54 together 25%.", "These are the 8 modes with the largest shares of the heat on this mesh of 315 wavevectors, each with its number of equivalent wavevectors, its frequency, speed and lifetime, and their joint share: branch 3 at q = (0, 1/15, 0), ×2, 25 cm⁻¹, 4.3 km/s, 8.0 ps, 3.4%; branch 3 at q = (1/7, 0, 0), ×2, 18 cm⁻¹, 3.3 km/s, 14 ps, 3.3%; branch 1 at q = (1/7, 1/15, 0), ×4, 16 cm⁻¹, 2.1 km/s, 17 ps, 2.9%; branch 2 at q = (1/7, 1/15, 1/3), ×8, 27 cm⁻¹, 2.3 km/s, 4.2 ps, 1.9%; branch 3 at q = (0, 0, 1/3), ×2, 30 cm⁻¹, 3.6 km/s, 4.1 ps, 1.9%; branch 1 at q = (1/7, 1/15, 1/3), ×8, 22 cm⁻¹, 2.1 km/s, 4.6 ps, 1.8%; branch 5 at q = (1/7, 1/15, 1/3), ×8, 43 cm⁻¹, 3.5 km/s, 1.7 ps, 1.8%; branch 2 at q = (0, 1/15, 1/3), ×4, 23 cm⁻¹, 2.3 km/s, 6.3 ps, 1.8%. The modes nearest Γ also stand for the longer waves that the mesh misses, so their shares, and those of the lowest frequencies, depend on the mesh. The four-phonon rates are sampled at random, so the lifetime and share of a mode that is scattered mostly that way can be far off.", "It would be 16% higher without four-phonon scattering, the same with one isotope of each element, and the same by relaxation times, which treat every collision as resisting the flow. Tunnelling between modes gives 43% of it, or 0.29 W/(m K), which is left out of the shares of the heat above. Our own correction for the longest sound waves, which phono3py's mesh samples poorly, gives 7% of the conductivity. In grains of 100 nm, whose walls scatter every phonon, it is 0.64 W/(m K), or 94% as much. That includes 0.29 W/(m K) of tunnelling, which was calculated again with the walls' scattering added to the modes' widths. Of the heat in those grains, tunnelling aside, half is carried below 45 cm⁻¹ and nine tenths below 122, and the lowest three branches carry 55%. With tunnelling, the conductivity within such a grain is 0.53 W/(m K) along a, 0.94 along b and 0.47 along c. Tunnelling isn't calculated again for the mean values without four-phonon scattering and with one isotope of each element, but is held at 0.29 W/(m K).", "By the fitted force constants, the lowest optical mode at Γ is 42 cm⁻¹, moving the atoms mostly along a, with 57% of its kinetic energy on Cl (26% on Cl2 and 23% on Cl3) and 38% on Fe; and the lowest mode of the waves that double the cell, at q = (0, 0, 1/2), is 25 cm⁻¹, moving the atoms mostly along a, with 53% of its kinetic energy on Cl (19% on Cl2 and 18% on Cl3), 29% on Fe and 18% on K. Under 40 cm⁻¹ the fit can be off by tens of cm⁻¹, and can hide a weak instability. A mode can be low because its atoms are heavy, so these shares needn't show which atom is held most loosely.", "At 600 K its phonons are strongly damped. Heat then also shifts their frequencies, which is left out, and can change the value by a third or more.", "A separate calculation of its harmonic spectrum, by frozen waves, found no imaginary mode at its own wavevectors.", "The remaining notes are on the crystal's structure and ground state.", "An atom of Fe has a shortest bond of 2.36 Å, against 2.49 in the starting structure.", "The magnetic order is undecided, since the lowest states are too close to rank with confidence."]}, "run_times": {"this_property": ["Drawing of randomly displaced supercells: 2 s on 4 vCPUs (AMD EPYC).", "r²SCAN+U single point, 74 runs (spin-polarised): from 30 s (80 atoms, 2 k-points) to 2.4 min (100 atoms, 4 k-points) on 16 vCPUs (AMD EPYC), summing to 75 min.", "PBEsol+U single point, 4 runs (20 atoms, spin-polarised): from 14 s (12 k-points, light settings) to 26 s (20 k-points) on 4 vCPUs (AMD EPYC), summing to 78 s.", "PBEsol+U single point (20 atoms, 84 k-points, spin-polarised): 17 s on 16 vCPUs (AMD EPYC).", "PBEsol+U search for the lowest filling of the orbitals, 2 runs (20 atoms, 6 k-points, spin-polarised, light settings): 17 to 50 s each on 4 vCPUs (AMD EPYC).", "PBEsol+U relaxation (20 atoms, 20 k-points, spin-polarised, 6 steps): 16 s on 16 vCPUs (AMD EPYC).", "PBEsol+U single point with band energies, 3 runs (20 atoms, 84 k-points, spin-polarised): from 30 s (bands at 121 k-points) to 34 s (bands at 96 k-points) on 16 vCPUs (AMD EPYC), summing to 97 s.", "PBEsol+U DFPT permittivity and Born charges with their ground state (20 atoms, 20 k-points, 80-point k-mesh for the field's response in a reduced basis, spin-polarised): 3.9 min on 16 vCPUs (AMD EPYC).", "phono3py and FourPhonon, phonon Boltzmann transport with three-phonon scattering and randomly sampled four-phonon processes, after a fit of force constants to given forces (20 atoms, 315 three-phonon q-points): 4.0 min on 16 vCPUs (AMD EPYC).", "Together these used 23 vCPU-hours."]}}